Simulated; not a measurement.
{"formula": "AgZnGaTe3", "space_group": "Cm", "property": "surface energy and band edges", "of": {"face": "(2 0 -1)", "terminations": ["Ag, with Te at 0.48 Å beneath it as cut", "Te, with Zn at 0.39 Å beneath it as cut"]}, "method": {"name": "r²SCAN+rVV10 on a slab, with HSE06 for the band edges that are marked so", "program": "dft", "known_error": "We haven't tested such a face's values against measurement."}, "notes": ["The surface stress is rough: in our test on one face of a metal, it went from 0.8 to 1.9 N/m with the mesh and the thickness.", "The cut breaks 6.4 Ag–Te (2.75 Å) and 3.2 Zn–Te (2.66 Å) bonds per nm², for the two new faces together.", "The slab's two sides differ, so its energy and stress are their means, and any pair of numbers is in the order of the terminations.", "The slab is bare and stoichiometric. A learned potential (PET-OMat) chose its cut and starting positions, from which r²SCAN+rVV10 relaxed it, with its middle held. A reconstruction may have been missed.", "The remaining notes are on the crystal's structure and ground state.", "r²SCAN+rVV10 puts Cu's and Ag's filled d levels too high, so such a compound's gap is typically 0.6 to 1.1 eV too narrow, and can close.", "With spin–orbit coupling a gap in r²SCAN+rVV10 is usually too narrow, so it needn't be nearer the real one than the gap without."], "caution": "Some of these results are doubtful; see the notes after them.", "structure": {"cell": {"a": 14.475, "b": 4.325, "c": 6.264, "beta": 115.54}, "sites": [["Ag", "2a", 0, 0, 0], ["Zn", "2a", 0.3327, 0, 0.3272], ["Ga", "2a", 0.6645, 0, 0.6748], ["Te", "2a", 0.1719, 0, 0.4286], ["Te", "2a", 0.4971, 0, 0.7254], ["Te", "2a", 0.8269, 0, 0.0819]], "relaxed_in": "r²SCAN+rVV10", "starting_structure": "a calculated one, made by putting other elements into a structure from the Materials Project or the Crystallography Open Database and relaxing it with the learned potential PET-OMat", "slab": {"atoms": 24, "thickness_A": 22.6, "surface_cell": {"a": 4.33, "b": 7.56, "gamma": 73.4}}}, "values": {"mean_surface_energy_J_per_m2": 0.5, "ionisation_energy_eV": null, "electron_affinity_eV": null, "mean_tensile_surface_stress_averaged_over_directions_N_per_m": 0.1, "outer_atoms_move_out_from_slab_middle_A": [{"Ag": -0.86}, {"Te": 0.11}]}, "ground_state": {"method": "r²SCAN+rVV10", "program": "dft", "energy_above_hull_meV_per_atom": 17, "magnetic_order": "none"}, "notes_on_the_results": {"notes": ["Once relaxed, the slab seems to have an electric field inside, which tilts its levels from one face to the other. So its levels are unreliable, and aren't given as values.", "The slab has next to no gap, because its faces have states of their own or charge passes between them. Moments or a larger reconstruction could open a gap and lower the energy.", "The values leave out spin–orbit coupling, which takes the crystal's gap from 0.51 to 0.40 eV, and can move both band edges.", "Another cut of this face, which the learned potential puts about as low or lower, wasn't calculated to the end or failed a check."]}, "run_times": {"this_property": ["The learned potential PET-OMat, first guess at the structure, which DFT may not use (6 atoms): 8 s on 4 vCPUs (AMD EPYC).", "The learned potential PET-OMat, screening and relaxations of candidate slabs, 4 runs (at most 128 atoms): from 44 s (1 face) to 4.1 min (15 faces) on 16 vCPUs, summing to 6.6 min.", "r²SCAN+rVV10 relaxation in a fixed cell, 5 runs (cell with vacuum): from 40 s (18 atoms, 18 k-points, 5 steps) to 96 s (48 atoms, 8 k-points, 6 steps) on 16 vCPUs (AMD EPYC), summing to 5.4 min.", "r²SCAN+rVV10 single point, 7 runs: from 16 s (6 atoms, 240 k-points) to 2.2 min (30 atoms, 15 k-points, cell with vacuum) on 4 vCPUs, summing to 6.3 min.", "r²SCAN+rVV10 single point, 14 runs: from 14 s (18 atoms, 35 k-points, cell with vacuum) to 4.3 min (48 atoms, 56 k-points, cell with vacuum) on 16 vCPUs (AMD EPYC), summing to 18 min.", "r²SCAN+rVV10 single point with band energies, 2 runs (cell with vacuum): 2.2 min (48 atoms, 15 k-points, bands at 17 k-points) and 3.0 min (24 atoms, 104 k-points, bands at 32 k-points) on 16 vCPUs (AMD EPYC).", "r²SCAN+rVV10 single point with band energies, 2 runs (6 atoms, bands at 1 k-point): 15 s (100 k-points) and 17 s (135 k-points) on 4 vCPUs (AMD EPYC).", "HSE06 single point with band energies (6 atoms, 100 k-points, bands at 3 k-points): 31 s on 16 vCPUs (AMD EPYC).", "HSE06 single point, 3 runs: from 50 s (6 atoms, 100 k-points) to 14 min (30 atoms, 6 k-points, cell with vacuum) on 16 vCPUs (AMD EPYC), summing to 27 min.", "Together these used 17 vCPU-hours.", "These runs were for 5 cuts of its faces together."]}}